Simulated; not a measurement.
{"subject": "A step of wet etching: the Si–Br bond of SiH₂(SiH₃)–Br, attacked in water by OH⁻, with 3 further water molecules", "context": "The cluster is a free molecule that stands for one site of silicon after a halogen's etch, with no lattice to hold it. The etchant is met in TMAH, KOH and ammonia baths. Clusters and etchants are crossed systematically, so this needn't be a workable etch, and one step's rate isn't a film's etch rate.", "cluster_smiles": "[SiH3][SiH2:1][Br:2]", "etchant_smiles": "[OH-:3]", "numbered_atoms": "1 is the centre, 2 leaves it, and 3 or an atom like it attacks. Protons on N, O, S and halogens are free to move, so the names are of the starting forms.", "total_charge": -1, "method": {"search": "A learned potential (OrbMol-v2), with a correction for the solvent that we fitted to DFT, searched at random for the complexes, intermediates and saddles, with protons passing directly or by way of the other molecules. It kept only paths on which the named etchant breaks the named bond, though a water may bind the centre too, and which leave the cluster's other bonds whole. So an attack by another of the molecules, on another bond or on a capping group may be faster. Most of that search ran on a quicker network that we taught to copy the potential, which then refined the lowest. All structures are closed shells, so no path by way of radicals, or of the solid's own electrons and holes, was searched.", "structures_and_vibrations": "B3LYP-D4 in PySCF, in a C-PCM continuum of water with SMD's radii (but at least 2 Å for metals), then converged the lowest candidates, followed each saddle downhill to both its ends by relaxations in short steps, and gave the vibrations, by differences of its forces. Its basis is def2-SVP on H to F, and def2-TZVP on heavier atoms without the main groups' f functions, with diffuse functions on N, chalcogens and halogens. Every structure, vibration and energy here is from DFT or beyond. ", "energies": "Final energies are single points by PySCF, in the def2-TZVPD basis with density fitting, in SMD's continuum of water at 25 °C, with SMD18's radii for Br and I and at least 2 Å for each metal. Elements past Kr have def2's scalar-relativistic core potentials, and there is no other relativity, no spin–orbit coupling and no counterpoise correction. The second continuum is C-PCM, with 1.2 times the van der Waals radii (1.32 Å for H, and at least 2.4 Å for metals) and no surface tensions. The values in a vacuum are on the same structures. There most ions with two or more negative charges don't bind their last electrons, which only the basis holds in. CCSD(T) is a composite estimate of its basis limit in a vacuum, with ωB97M-V's solvation energy added: Hartree–Fock in quadruple zeta, MP2's correlation extrapolated from triple and quadruple zeta (both by PySCF), and Psi4's DLPNO-CCSD(T) less its local MP2 in triple zeta, with its normal cut-offs, but for a tight one on pairs and looser ones on triples. The bases are jun-cc-pV(n+d)Z for H, B to F and Al to Cl, cc-pwCVnZ for the d block, and aug-cc-pwCVnZ less its highest diffuse shell for the heavier p block, with core potentials from Cu on. The d block's outer cores and the heavier p block's d shells are correlated, and other cores are frozen. On 14 small reactions of ours, the local approximation was 0.014 eV (0.6% of their mean size) from canonical CCSD(T) on average, and at most 0.04 eV (3%), and bound every complex a little too weakly.", "charges_and_bond_orders": "Charges, Wiberg's bond orders (both in intrinsic atomic orbitals) and frontier levels are ωB97M-V's in SMD. Atoms are numbered by their lines in that point's own structure, and angles are in degrees.", "free_energies": "A free energy adds to each method's energy the zero-point and thermal terms of a rigid rotor and harmonic oscillator, with Grimme's free-rotor entropy for soft modes, at 1 mol/L. Each state is the lowest arrangement that was found for it, with no symmetry number or entropy of conformers, so values are for one bond. Changes of conformer and of hydrogen bonds, the moves of protons away from an intermediate's centre or within the reactants' and products' complexes, and a metal's uptake of water are all taken to be fast.", "barriers_and_rates": "The barrier is the largest rise in free energy along the path, from the separate reactants, their complex, or any intermediate that is reached before that rise's top. B3LYP-D4, with estimated thermal terms, judges which minima off the path are so reached. But where such a minimum seemed deep enough to raise the barrier, and its way in lay within about 30 kJ/mol of that top, ωB97M-V at 25 °C settles it for all methods. Every method's barrier is along the path that is lowest by ωB97M-V, which needn't be its own lowest. Rates are Eyring's, with no tunnelling or recrossing. The continuum is that of pure water at 25 °C at every temperature, which is a rough stand-in for a hot or concentrated bath, and its own entropy is counted in the energy. Bringing molecules together costs a gas's entropy here, so a barrier from the separate reactants probably grows too fast with temperature, by roughly 15 kJ/mol in 100 K, and these rates give no reliable activation energy."}, "known_errors": "These calculations missed their check against measurements, in every method. On 31 measured rates of molecules in water, ωB97M-V's barriers are 13 kJ/mol (17%) off on average, which is over a hundredfold in rate. It orders 49 of 53 clearly different pairs of molecules' rates rightly, but its differences are about as far off as the measured ones are large. Against 19 etch rates of Si, Ge and their compounds, each taken as one site's barrier, it's 27 kJ/mol (30%) off, and orders only 16 of 21 clear pairs rightly, so it doesn't predict selectivities. Its 22 activation energies are 30 kJ/mol (51%) too low on average. No molecule tested an oxidation, fluoride's attack on Si, or any bond of Si or Ge but Si–O, and nothing tested HfO₂, ZrO₂, a low-k film or any III–V compound but AlN. Water's own path also runs in such a bath, so a barrier above water's doesn't mean that this etchant slows the step. In our own tests, three new searches in place of the one, with an earlier and less thorough way of following them up, moved 102 barriers by 4 kJ/mol (6%) on average, 13 of them by over 10, and by at most 26. Converging and vibrating the structures again in a triple-zeta basis on every atom moved 21 smaller cases' barriers by 1.2 kJ/mol (1.4%) on average, and by at most 4. The forces leave out the grid's response. Adding it, on a finer grid, moved 34 structures' free energies by 0.3 kJ/mol on average (0.4% of a typical barrier), and by at most 3.", "separate_reactants": {"about": "The zero of every level is the cluster alone at 1 mol/L, and the etchant together with its waters at 1 mol/L, each in the continuum.", "cluster": {"centre": "Si2", "centre's_charge": 0.54, "centre's_neighbours": [{"atoms": "Si2–Br3", "group": "Br, which leaves", "length_ang": 2.28, "bond_order": 0.89, "charge": -0.33, "hydrogen_bonds_accepted": 0}, {"atoms": "Si2–Si1", "group": "SiH₃", "length_ang": 2.344, "bond_order": 0.98, "charge": 0.41, "angle_from_the_leaving_atom": 107}, {"atoms": "Si2–H7", "group": "H", "length_ang": 1.482, "bond_order": 0.94, "charge": -0.12, "angle_from_the_leaving_atom": 106}, {"atoms": "Si2–H8", "group": "H", "length_ang": 1.481, "bond_order": 0.94, "charge": -0.12, "angle_from_the_leaving_atom": 106}], "highest_filled_eV": -9.959, "lowest_empty_eV": 0.653}, "etchant_with_its_waters": {"molecules": "OH⁻ + 3 H₂O", "highest_filled_eV": -9.85}}, "mechanism": "direct: no adduct of the new group was found to lie on the path", "lowest_path_found": [{"point": "the reactants' complex", "molecules": "Si₂H₅Br + OH⁻ + 3 H₂O", "free_energy_at_25_C_kJ_per_mol": {"ωB97M-V": 30.7, "PBE0-D3(BJ)": 33.5, "r²SCAN-D4": 30.2, "LC-ωPBE-D3(BJ)": 32.4, "CCSD(T)": 33.7, "ωB97M-V in C-PCM": 34.9}, "energy_without_thermal_terms_by_ωB97M-V_kJ_per_mol": -21.7, "centre": "Si2", "centre's_charge": 0.53, "centre's_neighbours": [{"atoms": "Si2–Br3", "group": "Br, which leaves", "length_ang": 2.299, "bond_order": 0.86, "charge": -0.34, "hydrogen_bonds_accepted": 0}, {"atoms": "Si2–Si1", "group": "SiH₃", "length_ang": 2.343, "bond_order": 0.99, "charge": 0.4, "angle_from_the_leaving_atom": 104}, {"atoms": "Si2–H11", "group": "H", "length_ang": 1.476, "bond_order": 0.94, "charge": -0.12, "angle_from_the_leaving_atom": 105}, {"atoms": "Si2–H12", "group": "H", "length_ang": 1.477, "bond_order": 0.93, "charge": -0.12, "angle_from_the_leaving_atom": 104}]}, {"point": "held point 1", "what": "No lower saddle was found for this part, in which Si2–O4 forms, Si2–Br3 breaks and H13 moves from O4 to O7. In its place this is the structure relaxed with Si2–O4 held apart, from which DFT falls to the bonded side when it's let go.", "force_left_on_that_bond_eV_per_ang": 0.08, "free_energy_at_25_C_kJ_per_mol": {"ωB97M-V": 31.1, "PBE0-D3(BJ)": 32.1, "r²SCAN-D4": 30.5, "LC-ωPBE-D3(BJ)": 32.5, "CCSD(T)": 33.9, "ωB97M-V in C-PCM": 35.9}, "energy_without_thermal_terms_by_ωB97M-V_kJ_per_mol": -22.1, "centre": "Si2", "centre's_charge": 0.53, "centre's_neighbours": [{"atoms": "Si2–Br3", "group": "Br, which leaves", "length_ang": 2.295, "bond_order": 0.86, "charge": -0.34, "hydrogen_bonds_accepted": 0}, {"atoms": "Si2–Si1", "group": "SiH₃", "length_ang": 2.343, "bond_order": 0.99, "charge": 0.4, "angle_from_the_leaving_atom": 105}, {"atoms": "Si2–O4", "group": "OH₂", "length_ang": 3.367, "bond_order": 0.03, "charge": -0.87, "hydrogen_bonds_accepted": 0, "angle_from_the_leaving_atom": 173}, {"atoms": "Si2–H11", "group": "H", "length_ang": 1.48, "bond_order": 0.93, "charge": -0.12, "angle_from_the_leaving_atom": 105}, {"atoms": "Si2–H12", "group": "H", "length_ang": 1.477, "bond_order": 0.94, "charge": -0.12, "angle_from_the_leaving_atom": 105}]}, {"point": "the products' complex", "molecules": "Si₂H₆O + Br⁻ + 3 H₂O", "free_energy_at_25_C_kJ_per_mol": {"ωB97M-V": -101.3, "PBE0-D3(BJ)": -94.0, "r²SCAN-D4": -97.7, "LC-ωPBE-D3(BJ)": -91.5, "CCSD(T)": -99.3, "ωB97M-V in C-PCM": -113.3}, "energy_without_thermal_terms_by_ωB97M-V_kJ_per_mol": -171.9, "centre": "Si2", "centre's_charge": 0.86, "centre's_neighbours": [{"atoms": "Si2–Br3", "group": "Br, which leaves", "length_ang": 4.19, "bond_order": 0, "charge": -0.77, "hydrogen_bonds_accepted": 3}, {"atoms": "Si2–Si1", "group": "SiH₃", "length_ang": 2.353, "bond_order": 0.97, "charge": 0.34}, {"atoms": "Si2–O4", "group": "OH", "length_ang": 1.667, "bond_order": 0.74, "charge": -0.9, "hydrogen_bonds_accepted": 1}, {"atoms": "Si2–H11", "group": "H", "length_ang": 1.484, "bond_order": 0.93, "charge": -0.16}, {"atoms": "Si2–H12", "group": "H", "length_ang": 1.489, "bond_order": 0.9, "charge": -0.17}]}], "barrier": {"at_25_C_kJ_per_mol": {"ωB97M-V": 31.1, "PBE0-D3(BJ)": 33.5, "r²SCAN-D4": 30.5, "LC-ωPBE-D3(BJ)": 32.5, "CCSD(T)": 33.9, "ωB97M-V in C-PCM": 35.9}, "range_over_the_methods_kJ_per_mol": 5.4, "that_range_as_percent_of_ωB97M-V's_barrier": 17, "by_ωB97M-V_it_runs": "from the separate reactants to held point 1", "its_parts_by_ωB97M-V_kJ_per_mol": {"energy_in_a_vacuum": -51.4, "the_continuum": 29.3, "zero_point_energy": 5.3, "thermal_enthalpy": 1.1, "minus_T_times_entropy": 46.8}, "the_same_rise_by_the_structures'_B3LYP-D4_kJ_per_mol": 35.1}, "rates": [{"celsius": 25, "barrier_by_ωB97M-V_kJ_per_mol": 31.1, "log10_of_the_rate_per_second_with_1_mol_per_L_of_etchant": {"ωB97M-V": 7.3, "PBE0-D3(BJ)": 6.9, "r²SCAN-D4": 7.4, "LC-ωPBE-D3(BJ)": 7.1, "CCSD(T)": 6.9, "ωB97M-V in C-PCM": 6.5}, "log10_of_the_dilute_rate_constant_from_the_separate_reactants_by_ωB97M-V_L_per_mol_s": 7.3}, {"celsius": 80, "barrier_by_ωB97M-V_kJ_per_mol": 40.1, "log10_of_the_rate_per_second_with_1_mol_per_L_of_etchant": {"ωB97M-V": 6.9, "PBE0-D3(BJ)": 6.7, "r²SCAN-D4": 7.0, "LC-ωPBE-D3(BJ)": 6.7, "CCSD(T)": 6.5, "ωB97M-V in C-PCM": 6.2}}], "net_reaction": {"about": "That bond's reaction with the neutral reagent, between separate molecules in the continuum with no explicit water, each at 1 mol/L but for water, which is pure. Against eight measured equilibria, ωB97M-V's net reactions are 28 kJ/mol (109%) too favourable for the four in which HF replaces a borate's OH, and 6 (47%) off on average for the rest.", "smiles": "O + [SiH3][SiH2]Br >> Br + O[SiH2][SiH3]", "free_energy_at_25_C_kJ_per_mol": {"ωB97M-V": 11.7, "PBE0-D3(BJ)": 19.7, "r²SCAN-D4": 11.9, "LC-ωPBE-D3(BJ)": 14.2, "CCSD(T)": 14.3, "ωB97M-V in C-PCM": 5.1}, "energy_without_thermal_terms_by_ωB97M-V_kJ_per_mol": 27.1}, "starts_in_the_search": 10513, "doubts": ["Some of these results are doubtful; see the notes after them."], "series": ["Si–Br, with H or SiH₃ on the centre, in which what changes is the number of SiH₃ groups on the centre", "SiH₂(SiH₃)–Br with each etchant"], "structures_ang": {"the separate cluster": ["Si 1.222 0.117 -0.001", "Si -1.102 -0.090 0.229", "Br -1.976 -0.314 -1.864", "H 1.846 0.265 1.340", "H 1.752 -1.099 -0.667", "H 1.522 1.313 -0.827", "H -1.748 1.109 0.814", "H -1.514 -1.301 0.976"], "the reactants' complex": ["Si 1.412 1.463 -1.288", "Si 0.652 -0.751 -1.384", "Br 1.754 -1.637 -3.197", "O -2.222 1.521 -0.498", "O -1.720 -2.499 1.014", "O 1.392 0.145 2.161", "O -1.084 0.018 1.313", "H 1.106 2.100 -2.596", "H 0.791 2.251 -0.200", "H 2.886 1.433 -1.105", "H -0.780 -0.921 -1.700", "H 1.056 -1.611 -0.253", "H -1.820 2.397 -0.408", "H -1.453 -1.522 1.124", "H -0.882 -2.981 0.974", "H 0.438 0.085 1.813", "H 1.801 -0.696 1.910", "H -1.758 0.949 0.205", "H -1.568 0.257 2.117"], "held point 1": ["Si 0.468 -0.377 1.943", "Si -1.705 0.412 1.560", "Br -2.094 1.905 3.260", "O -1.456 -1.580 -1.143", "O 2.650 -1.032 -1.524", "O 0.640 2.448 -0.864", "O 0.343 0.112 -1.980", "H 0.860 -1.414 0.959", "H 0.494 -0.962 3.309", "H 1.418 0.761 1.884", "H -2.755 -0.620 1.707", "H -1.902 1.191 0.320", "H -0.749 -0.925 -1.473", "H -0.961 -2.260 -0.665", "H 2.506 -1.563 -0.728", "H 0.497 1.543 -1.309", "H -0.247 2.742 -0.612", "H 1.749 -0.595 -1.707", "H 0.241 0.214 -2.938"], "the products' complex": ["Si 2.752 -0.174 -0.089", "Si 1.332 0.786 -1.701", "Br -0.719 -2.525 -0.156", "O -0.271 0.388 -1.475", "O -3.588 -0.660 0.015", "O -0.639 -0.320 2.364", "O -1.837 1.509 0.601", "H 4.088 0.478 -0.194", "H 2.930 -1.632 -0.307", "H 2.233 0.047 1.287", "H 1.390 2.267 -1.626", "H 1.782 0.377 -3.061", "H -0.454 -0.532 -1.155", "H -2.865 -1.315 -0.061", "H -3.108 0.171 0.225", "H 0.292 -0.095 2.519", "H -0.607 -1.032 1.686", "H -1.415 0.979 1.314", "H -1.297 1.283 -0.185"]}, "notes_on_the_results": {"doubts": ["The highest point of the climb is held point 1, and no saddle, so the barrier is only a rough one."]}, "run_times": ["search by a learned potential (OrbMol-v2) plus a model of solvation, 2 runs (11 to 19 atoms): 298 to 1,341 s each on 16 vCPUs (AMD EPYC).", "convergence of saddles, with the descents to their ends, by B3LYP-D4 in C-PCM water, in PySCF (19 atoms): 316 s on 8 vCPUs (AMD EPYC).", "relaxation of the lowest candidates by B3LYP-D4 in C-PCM water, in PySCF, 2 runs (19 atoms): 270 to 273 s each on 8 vCPUs (AMD EPYC, Intel Xeon).", "vibrations by B3LYP-D4 in C-PCM water, in PySCF, 3 runs (19 atoms): 238 to 408 s each on 16 vCPUs (AMD EPYC).", "search by a learned potential (OrbMol-v2) plus a model of solvation, 4 runs (2 to 9 atoms): 10 to 26 s each on 4 vCPUs (AMD EPYC, Intel Xeon).", "relaxation of the lowest candidates by B3LYP-D4 in C-PCM water, in PySCF, 5 runs (2 to 11 atoms): 16 to 108 s each on 4 vCPUs (AMD EPYC).", "vibrations by B3LYP-D4 in C-PCM water, in PySCF, 5 runs (2 to 11 atoms): 7 to 101 s each on 4 vCPUs (AMD EPYC).", "def2-TZVPD single points in PySCF, in four functionals in SMD water, and in ωB97M-V also in C-PCM and a vacuum, 8 runs (2 to 19 atoms): 16 to 340 s each on 4 vCPUs (AMD EPYC, Intel Xeon)."]}